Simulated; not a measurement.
{"formula": "TaNbGaC", "space_group": "P6_3mc", "property": "optical response and colour of a metal", "method": {"name": "r²SCAN", "program": "dft", "known_error": "In our tests on 21 metals, its reflectance near 633 nm missed the measured one by 4 percentage points in the median, but by 19 to 28 in copper, TiN and AuAl₂, and in an earlier test by 38 in VN."}, "notes": ["The spectrum is that of independent particles, without local fields or spin–orbit coupling. The free electrons' damping isn't calculated, but taken as 0.1 eV. The transitions between bands are smeared by 0.1 eV, and their lifetimes, which would smooth peaks and dips, are left out.", "A reflectance is a flat surface's at normal incidence, and the colour is that of its mirror reflection in daylight. They and ε are means over polarisations. The film is free-standing and has that mean ε, and the sunlight is AM1.5G. The sphere is far smaller than the wavelength, and a value for a range is a mean over photon energy. The dip is the lowest clear local minimum from 390 to 750 nm, and its place is only rough.", "The lowest plasmon is taken as the first energy at which ε₁ rises through zero with an ε₂ under 2, or under 5 if that zero is sharp. The strongest peak of energy loss can lie far higher. Over 8 eV ε₁ often grazes zero, so the plasmon can be many eV wide, and another zero could have counted. Its energy hasn't been tested against measurement."], "structure": {"cell": {"a": 3.121, "c": 13.568}, "sites": [["Ta", "2b", "1/3", "2/3", 0], ["Nb", "2b", "1/3", "2/3", 0.3191], ["Ga", "2b", "1/3", "2/3", 0.6594], ["C", "2a", 0, 0, 0.4109]], "relaxed_in": "r²SCAN", "starting_structure": "a calculated one from the Open Quantum Materials Database"}, "values": {"unscreened_plasma_energy_of_free_electrons_eV": 4.76, "least_unscreened_plasma_energy_over_polarisations_eV": 2.93, "polarisation_of_plasmon_and_onset": "across c", "lowest_plasmon_eV": 21.08, "interband_onset_eV": null, "reflectance_percent": {"450 nm": 48, "550 nm": 46, "633 nm": 47, "650 nm": 47}, "permittivity_at_633_nm": {"ε1": 7.5, "ε2": 16}, "dip_in_reflectance": {"wavelength_nm": 560, "reflectance_percent": 46}, "interband_ε2": {"0.5 eV": 27, "0.75 eV": 27, "1 eV": 24, "1.25 eV": 23, "1.5 eV": 20, "2 eV": 16, "3 eV": 18, "5 eV": 10}, "colour_CIELAB": {"L*": 74, "a*": 1, "b*": -2, "C*": 2}, "sunlight_absorbed_by_an_opaque_piece_percent": 47, "daylight_through_a_10_nm_film_percent": 25, "width_of_hyperbolic_range_eV": 0.0, "absorption_of_a_small_sphere_in_water_um2_per_um3": {"400 to 700 nm": 11, "700 to 1350 nm": 5.8}, "mean_interband_ε2_from_800_to_2500_nm": 24}, "ground_state": {"method": "r²SCAN", "program": "dft", "energy_above_hull_meV_per_atom": 9, "magnetic_order": "none"}, "notes_on_the_results": {"notes": ["The free electrons' plasma energy is 4.76 eV (5.5 across c and 2.9 along c). The plasmon is given for light polarised across c, where the crystal conducts best. That polarisation's ε₁ first rises through zero at 1.70 eV, but with an ε₂ of 17 that is too damped to count as a plasmon. The lowest zero that is sharp, or has little loss, is the plasmon at 21.08 eV.", "Up to 8 eV, the mean ε₂ of the transitions between bands has local peaks of 19 at 2.7 eV, 14 at 5.4 eV and 12 at 7.1 eV. For light polarised across c, the ε₂ of the transitions between bands is already over 1 at 0.3 eV, the lowest energy that is looked at, so no onset is given. A clear window, in which it stays under 1 just above the plasmon, is looked for only where the plasmon lies under 5 eV.", "The absorption of a small sphere of it in water has no strong, clear peak between 0.5 and 5 eV, but rises to 35 μm² per μm³ by 5 eV. The sphere's plasmon needs ε₁ near −3.5 and a small ε₂.", "From 5.45 eV to 7.08 eV, ε₁ is negative for one polarisation and positive for another, and that is the widest of several such stretches. But to count as hyperbolic it has to be larger in size than ε₂ in both, and no such range is 0.05 eV wide. Within that stretch it comes nearest at 5.97 eV, where ε is −2.8 + 9.8i across c and 3.0 + 11i along c."]}, "run_times": {"this_property": ["r²SCAN single point with independent-particle optics (8 atoms, 784 k-points, 56 empty bands): 16 min on 4 vCPUs (AMD EPYC)."]}}